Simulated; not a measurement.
{"what": "The least recoil energy that knocks CuO off a surface, as in sputtering and in the ion step of plasma atomic layer etching", "surface": "bare Cu(111), then modified (added O: 3 in the cell, or 4.6 per nm²)", "kick": "It's given to the group CuO, led by its Cu, with ligands that it shared with its neighbours, along the outward normal. All its atoms get the same velocity, whereas a real collision usually hits one. Of a recoil of the Cu alone, only 80% would be the motion of the group as a whole, so its threshold could be quite different.", "series": "Other records change the material, its ending, the modifier, its coverage, the kicked atoms or the angle.", "method": "Born–Oppenheimer molecular dynamics in plane-wave PAW DFT, with r²SCAN in VASP, a cutoff of 400 eV and no dipole correction. It has a shifted 2×2 mesh, Gaussian smearing of 0.2 eV, whose free energy it follows, and the PAW files Cu and O.", "search": "The kicked atoms are given one common velocity, and the rest start still, at 0 K. Velocity Verlet moves them on VASP's forces, with no thermostat and a time step that keeps each move under about 0.1 Å. As bonds stretch, the electrons are solved again from spin-polarised starts, and a lower state is taken. A trial near the threshold then goes back to about where that state became the lower. The energy that it still gains is added to the outward motion of the kicked atoms and their ligands. A trial ends once the leading atom has turned back, or has come clear, with whatever it carries, by 2.5 Å more than the covalent radii's sum and at least 4 Å, or by 0.8 Å less once it's over the whole slab and pulled by under 0.2 eV/Å. One that does neither in 1.6 ps or 700 steps, or that nears the slab's next image, counts as not leaving. One that is clear counts as leaving if it has energy to spare. That is its kinetic energy along the normal, less the binding that remains and the numerical drift of the total energy, of which a hot molecule, or one with atoms that weren't kicked, is charged only its rise's share. The binding comes from the slab and the fragment calculated apart, each neutral and as it stands. Kicks are tried until one that takes it off and one that doesn't lie within 6%. That assumes that a stronger kick never does less, which can fail where the atom runs into others or can take them with it. Where that seemed likely, a weaker kick was tried too.", "limits": "This is one site and one direction, and counts only the first flight. What leaves is taken to be neutral, and the electrons stay in their lowest state that was found. Their total spin is free to change, which a real flight may be too quick for, and would then cost more. There are no vibrations, which would spread the threshold, and no spin–orbit coupling, which would lower it for a heavy open-shell atom. It isn't the ion energy at which sputtering begins, since an ion passes on only part of its energy, and that has to be turned outwards.", "check_against_measurements": "Three thresholds in r²SCAN were checked against electron-beam damage. A threshold's largest part is the energy to free an atom, which was checked by 24 elements' cohesive energies, without zero-point or spin–orbit terms. In r²SCAN those are a mean of 0.36 eV (6%) off, and the differences between elements 0.51 eV (25%), of which 94% have the right sign. The three thresholds meet the marks that were set beforehand, but those differences miss theirs, of 20%, so a comparison between elemental solids is rough. Cu's own cohesive energy is 3.86 eV, 10.7% over the measured one (Kittel, 2005). Its bonds to other elements weren't checked.", "slab": "Cu₆₀O₃, over 66 Å². The slab was cut from the bulk crystal, with 5 atomic layers. The lowest 2 are held at the bulk's places. The modified layer is the lowest, in r²SCAN+rVV10 in our DFT code, of those that learned potentials proposed after 7,293 trial structures. A plasma leaves a layer that is less ordered, and often thicker. Its lattice is r²SCAN+rVV10's, from our DFT code. Its free atoms were relaxed in r²SCAN in VASP, to a largest force of 0.02 eV/Å.", "threshold_in_r²SCAN": {"eV": 7.75, "between_eV": [7.63, 7.869], "found": "as the middle of those two kicks, to within 1.5%", "the_Cu_leaves_just_above_it_as": "CuO", "ratio_to_the_frozen_removal_energy": 1.22}, "the_kicked_atoms": {"about": "In r²SCAN, before the kick. Bonds are judged by distance, up to 1.25 times the covalent radii's sum, but none is counted between a compound's cations, and only one for an H on a non-metal. Bader's charges scatter by about 0.1 e between like atoms.", "kicked_mass_Da": 79.5, "depth_of_the_Cu_under_the_highest_atom_Å": 1.1, "bonds_to_the_rest_Å": {"Cu–Cu": [2.43, 2.43, 2.47, 2.52, 2.53, 2.6, 2.6, 2.61, 2.61], "O–Cu": [1.86, 1.86]}, "bonds_within_the_group_Å": {"Cu–O": [1.86]}, "Bader_charges_e": {"the_kicked_Cu": 0.27, "the_whole_group": -0.67, "mean_of_the_atoms_that_hold_it": {"Cu": 0.14}}}, "frozen_removal_energy": {"about": "The energy to take the kicked atoms far away with every atom frozen, theirs and the slab's, as single points on the r²SCAN structure. The slab and the free atoms are each neutral, and each the lowest that a few starting spins led to. The other methods start from r²SCAN's electronic states, and only rVV10 has long-range dispersion. Nothing relaxes, so it's more than a desorption energy.", "eV": {"r²SCAN": 6.36, "r²SCAN+rVV10": 6.72, "PBEsol": 6.72, "RPBE": 4.72}, "the_methods": "agree that it costs energy", "spread_eV": 2.0, "spread_%_of_r²SCAN's": 31.5, "moments_in_r²SCAN_μB": {"free CuO": 1, "the slab that is left": 0.0}}, "trials_in_r²SCAN": [{"kick_eV": 7.63, "outcome": "the Cu turned back", "after_fs": 236, "steps_calculated": 90, "highest_rise_of_the_group's_centre_Å": 3.85, "gained_by_changes_of_spin_state_eV": 0.04, "drift_of_the_total_energy_%_of_the_kick": -0.7}, {"kick_eV": 7.869, "outcome": "CuO leaves", "after_fs": 222, "steps_calculated": 96, "highest_rise_of_the_group's_centre_Å": 4.29, "kinetic_energy_along_the_normal_eV": 0.14, "binding_that_remains_eV": 0.11, "spare_eV": 0.07, "gained_by_changes_of_spin_state_eV": 0.02, "drift_of_the_total_energy_%_of_the_kick": -1.2}, {"kick_eV": 8.116, "outcome": "CuO leaves", "after_fs": 195, "steps_calculated": 84, "highest_rise_of_the_group's_centre_Å": 4.35, "kinetic_energy_along_the_normal_eV": 0.4, "binding_that_remains_eV": 0.1, "spare_eV": 0.4, "gained_by_changes_of_spin_state_eV": 0.04, "drift_of_the_total_energy_%_of_the_kick": -1.2}, {"kick_eV": 8.633, "outcome": "CuO leaves", "after_fs": 166, "steps_calculated": 78, "highest_rise_of_the_group's_centre_Å": 4.28, "kinetic_energy_along_the_normal_eV": 0.81, "binding_that_remains_eV": 0.12, "spare_eV": 0.71, "gained_by_changes_of_spin_state_eV": 0.03, "drift_of_the_total_energy_%_of_the_kick": -0.4}, {"kick_eV": 9.21, "outcome": "CuO leaves", "after_fs": 185, "steps_calculated": 80, "highest_rise_of_the_group's_centre_Å": 4.61, "drift_of_the_total_energy_%_of_the_kick": -0.1}], "the_slowest_flight_that_left": {"about": "In r²SCAN, after the kick of 7.869 eV. The rise, the kinetic energy and the pull are along the normal, for the centre of mass of the kicked atoms with any ligands that hung on them, less any that have broken away. Their moment is that within the PAW spheres, which hold only part of it.", "columns": ["fs", "rise_Å", "kinetic_energy_eV", "the_cell's_potential_energy_eV", "pull_back_eV_per_Å", "moment_μB"], "rows": [[13.34, 0.57, 6.72, 0.97, 3.02, 0.0], [26.01, 1.05, 5.2, 1.87, 3.26, 0.0], [41.71, 1.55, 3.44, 2.39, 3.64, 0.0], [61.47, 2.05, 2.23, 3.49, -1.05, 0.0], [81.3, 2.57, 3.11, 3.84, 1.62, 0.0], [99.22, 3.01, 1.92, 4.63, 2.72, 0.0], [128.42, 3.52, 0.77, 5.99, 1.89, 0.0], [180.31, 4.02, 0.22, 6.36, 0.42, 0.79]], "hardest_pull_eV_per_Å": 3.64, "at_a_rise_of_Å": 1.55, "as_CuO_comes_clear": {"angle_from_the_normal_deg": 51, "kinetic_energy_of_its_sideways_motion_eV": 0.22, "kinetic_energy_of_its_rotation_and_vibration_eV": 0.64, "kinetic_energy_of_the_slab_eV": 0.49, "largest_move_of_an_atom_of_the_slab_Å": 0.31}}, "tests_of_the_method": {"The frozen removal energy in r²SCAN on a shifted 4×4 mesh": {"eV": 6.38, "difference_eV": 0.02, "difference_%": 0.3}}, "structure": {"about": "In Å, with atoms counted from 0.", "cell": [[8.721, 0.0, 0.0], [-4.36, 7.553, 0.0], [0.0, 0.0, 23.3]], "symbols": ["Cu", "Cu", "Cu", "Cu", "Cu", "Cu", "Cu", "Cu", "Cu", "Cu", "Cu", "Cu", "Cu", "Cu", "Cu", "Cu", "Cu", "Cu", "Cu", "Cu", "Cu", "Cu", "Cu", "Cu", "Cu", "Cu", "Cu", "Cu", "Cu", "Cu", "Cu", "Cu", "Cu", "Cu", "Cu", "Cu", "Cu", "Cu", "Cu", "Cu", "Cu", "Cu", "Cu", "Cu", "Cu", "Cu", "Cu", "Cu", "Cu", "Cu", "Cu", "Cu", "Cu", "Cu", "Cu", "Cu", "Cu", "Cu", "Cu", "Cu", "O", "O", "O"], "positions": [[-1.454, 2.518, 2.0], [-1.454, 5.035, 2.0], [-3.634, 6.294, 2.0], [0.727, 1.259, 2.0], [0.727, 3.776, 2.0], [2.907, 0.0, 2.0], [2.907, 2.518, 2.0], [2.907, 5.035, 2.0], [0.727, 6.294, 2.0], [5.087, 1.259, 2.0], [5.087, 3.776, 2.0], [7.267, 0.0, 2.0], [-0.727, 1.259, 4.056], [-0.727, 3.776, 4.056], [-2.907, 5.035, 4.056], [1.454, 0.0, 4.056], [1.454, 2.518, 4.056], [-0.727, 6.294, 4.056], [3.634, 1.259, 4.056], [3.634, 3.776, 4.056], [1.454, 5.035, 4.056], [5.814, 0.0, 4.056], [5.814, 2.518, 4.056], [3.634, 6.294, 4.056], [0.003, 0.005, 6.115], [0.003, 2.51, 6.116], [-2.188, 3.775, 6.116], [-2.181, 6.293, 6.111], [2.172, 1.258, 6.116], [0.003, 5.04, 6.115], [4.364, -0.008, 6.116], [4.364, 2.523, 6.115], [2.18, 3.776, 6.111], [2.172, 6.293, 6.116], [6.54, 1.258, 6.111], [4.364, 5.027, 6.116], [-3.629, 6.288, 8.153], [0.723, 1.252, 8.247], [-1.459, 2.508, 8.154], [-1.461, 5.036, 8.153], [2.901, -0.01, 8.154], [0.732, 3.77, 8.153], [0.723, 6.287, 8.247], [5.092, 1.253, 8.153], [2.899, 2.519, 8.153], [2.901, 5.025, 8.154], [7.26, 0.001, 8.153], [5.083, 3.77, 8.247], [-2.943, 4.974, 10.293], [1.419, 0.031, 10.293], [-0.686, 1.245, 10.292], [-0.732, 3.768, 10.106], [-0.686, 6.28, 10.292], [1.418, 2.456, 10.293], [1.419, 5.066, 10.293], [5.778, -0.061, 10.293], [3.629, 1.251, 10.106], [3.675, 3.762, 10.292], [3.629, 6.286, 10.106], [5.779, 2.548, 10.293], [2.17, 3.762, 11.388], [2.17, -1.273, 11.389], [-2.19, 1.245, 11.388]], "held_atoms": [0, 1, 2, 3, 4, 5, 6, 7, 8, 9, 10, 11, 12, 13, 14, 15, 16, 17, 18, 19, 20, 21, 22, 23], "kicked_atoms": [48, 61], "direction_of_the_kick": [0, 0, 1], "moves_of_over_0.2_Å_by_the_end_of_the_trial_at_7.869_eV": {"Cu 36": [-0.05, -0.05, 0.2], "Cu 39": [-0.03, -0.07, 0.2], "Cu 40": [-0.04, -0.06, 0.19], "Cu 48": [0.7, 1.21, 4.69], "Cu 53": [-0.04, -0.11, 0.18], "Cu 55": [-0.07, -0.09, 0.18], "Cu 56": [-0.05, -0.08, 0.3], "O 61": [-0.74, -1.27, 2.67]}}, "run_times": ["r²SCAN relaxation in VASP (63 atoms): 1,334 s on 32 vCPUs (AMD EPYC).", "single point in VASP (r²SCAN), 8 runs (61 to 63 atoms): 336 to 1,747 s each on 32 vCPUs (AMD EPYC, Intel Xeon).", "single points of a free atom or molecule in VASP, in several spin states (r²SCAN), 5 runs (2 atoms): 104 to 148 s each on 16 vCPUs (AMD EPYC, Intel Xeon).", "a leg of a r²SCAN trajectory in VASP, 17 runs (63 atoms): 1,147 to 12,364 s each on 32 vCPUs (AMD EPYC, Intel Xeon).", "single points in VASP (r²SCAN, r²SCAN+rVV10, PBEsol, RPBE), 2 runs (61 to 63 atoms): 493 to 526 s each on 32 vCPUs (AMD EPYC, Intel Xeon).", "single points of a free atom or molecule in VASP, in several spin states (r²SCAN, r²SCAN+rVV10, PBEsol, RPBE) (2 atoms): 188 s on 16 vCPUs (Intel Xeon).", "r²SCAN single point in VASP, with Bader's charges by critic2 (63 atoms): 430 s on 32 vCPUs (AMD EPYC)."]}